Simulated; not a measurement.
{"formula": "RaNb2O6", "space_group": "P2_1/c", "property": "spin–orbit splittings at the band edges", "method": {"name": "r²SCAN with spin–orbit coupling", "program": "dft", "known_error": "In our tests on 11 semiconductors with no atom heavier than tellurium, r²SCAN's split-off energies were typically 5% under the measured ones (in Carrier and Wei, arXiv:cond-mat/0403409), while its gaps are usually too narrow, and its spin splittings have had only one test against measurement (Sakano et al., arXiv:1205.3005)."}, "notes": ["The bands, and so the gap, were made self-consistent with spin–orbit coupling, with no atom moved.", "The crystal has an inversion, which with time reversal keeps every level twofold, so no band's spins are split.", "Coordinates of k are in the reciprocal axes of the conventional cell.", "The remaining notes are on the crystal's structure and ground state.", "Nearly all the compounds of Ra from which the hull is built are copies of like elements' compounds, so a missing competing phase is likelier than usual.", "In a wide-gap oxide of Ti, V, Nb, Ta, Mo or W, the gap in r²SCAN is typically 0 to 15% below the measured edge of absorption, by our tests."], "values": {"r²SCAN_gap_without_the_coupling_eV": 3.14, "r²SCAN_gap_with_the_coupling_eV": 3.13, "valence_top_at": "zone-boundary point k = (0.5, 0, 0)", "conduction_bottom_at": "near k = (0, 0, 0.1)", "valence_spin_splitting_meV": 0, "valence_spin_splitting_coefficient_α_eV_Å": 0, "conduction_spin_splitting_meV": 0, "conduction_spin_splitting_coefficient_α_eV_Å": 0}, "structure": {"cell": {"a": 4.015, "b": 6.145, "c": 10.484, "beta": 90.43}, "sites": [["Ra", "2a", 0, 0, 0], ["Nb", "4e", 0.4587, 0.043, 0.3495], ["O", "4e", 0.0003, 0.5741, 0.154], ["O", "4e", 0.4987, 0.6288, 0.6998], ["O", "4e", 0.503, 0.1942, 0.534]], "relaxed_in": "r²SCAN", "starting_structure": "a guess, made by putting other elements into another crystal's structure, with its cell estimated from like compounds, by learned potentials and a fit to DFT's volumes"}, "ground_state": {"method": "r²SCAN", "program": "dft", "energy_above_hull_meV_per_atom": 0, "magnetic_order": "none"}, "notes_on_the_results": {"notes": ["Without the coupling, neither edge is a threefold level that lies clear of the other bands, so no split-off energy is given."]}, "run_times": {"this_property": ["r²SCAN+SOC single point with band energies (18 atoms, 36 k-points, with a search for the band edges over many further k-points): 5.0 min on 16 vCPUs (AMD EPYC)."]}}